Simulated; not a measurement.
{"formula": "CaZn2As2", "space_group": "P-3m1", "property": "point defect", "of": {"defect": "Li on Ca's site"}, "method": {"name": "r²SCAN supercell at one k-point, searched from several starting structures in PBEsol, corrected for its size, and set against HSE06's band edges", "program": "VASP 6.6.1, with our DFT code for the band edges and the permittivity, and pydefect 0.10.1 for the correction", "known_error": "Twenty-four acceptors' levels were 0.26 eV from measured ones on average, and mostly too deep; formation energies were 0.5 eV off for Schottky and Frenkel pairs, nearly all in halides, and a like calculation of neutral oxygen vacancies was 0.8 eV off."}, "notes": ["Charges from +1 to −1 were calculated, in a supercell of 50 atoms whose images lie 10.0 Å apart. There, at one mean-value k-point, away from Γ, VASP relaxed eight defect structures with PBEsol, and then, with r²SCAN, the best at each charge that the defect held. A relaxation stops, often at its first step in the second functional, once it is predicted to gain under 4 meV more in the first or 8 meV in the second, and that gain is counted. One that runs out of steps may have up to 50 meV left. The size correction (after Kumagai and Oba) uses a static permittivity of 18 to 21 by axis.", "Only the nearest neighbours are listed, so longer bonds may be left out."], "values": {"host_band_gap_eV": 1.28, "stable_charges": [0, -1], "transition_levels": [{"charges": "0/-1", "above_valence_band_eV": 0.01, "below_conduction_band_eV": 1.27, "kind": "shallow acceptor"}], "formation_energy_with_fermi_level_at_valence_band_top_eV": {"0": 0.28, "-1": 0.29}, "formation_energy_with_fermi_level_in_mid_gap_eV": -0.35, "growth_for_these_energies": {"favours_the_defect": "most", "chemical_potentials_from_elements_at_0_K_eV": {"Li": -1.44, "Ca": -3.14}, "in_equilibrium_with": ["solid Zn₃As₂ from the Materials Project", "solid ZnAs₂ from the Materials Project", "solid LiZnAs from the Materials Project"]}}, "structure": {"cell": {"a": 4.146, "c": 6.99}, "sites": [["Ca", "1a", 0, 0, 0], ["Zn", "2d", "1/3", "2/3", 0.3691], ["As", "2d", "1/3", "2/3", 0.7404]], "relaxed_in": "r²SCAN", "starting_structure": "a measured one from the Crystallography Open Database"}, "ground_state": {"method": "r²SCAN", "program": "our DFT code", "energy_above_hull_meV_per_atom": 0, "magnetic_order": "none"}, "notes_on_the_results": {"notes": ["Aligned by the mean electrostatic potential, HSE06's valence-band top lies 0.18 eV below r²SCAN's, and its conduction-band bottom 0.24 eV above r²SCAN's, whose gap is 0.87 eV with the supercell's settings. Unless it is said below, a deep level stays put while those edges move, so its depth changes by that edge's shift.", "The level (0/−1) is shallow: no deeper state of its hole was found by a search that began in PBEsol, and a hydrogen-like model with a calculated band mass of 0.39 free-electron masses binds it by roughly 0.015 eV.", "At a charge of −1, it has 6 As at 2.95 to 3.00 Å and 6 Zn at 3.48 to 3.53 Å, where Ca had 6 As at 3.00 Å and 6 Zn at 3.52 Å.", "With the Fermi level less than 0.99 eV below the conduction-band bottom its energy is below zero, so it would form until it had pushed the Fermi level back.", "The remaining notes are on the crystal's structure and ground state.", "At its size, the gap in r²SCAN is typically 20 to 40% too narrow, by our tests, and can be under half the real one."]}, "run_times": {"this_property": ["Our DFT code, r²SCAN single point (5 atoms, 144 k-points): 6 s on 4 vCPUs (AMD EPYC).", "Our DFT code, HSE06 single point with band energies (5 atoms, 196 k-points, bands at 1 k-point): 22 s on 16 vCPUs (AMD EPYC).", "Our DFT code, r²SCAN single point with band energies (5 atoms, 240 k-points, bands at 4 k-points): 5 s on 4 vCPUs (AMD EPYC).", "Our DFT code, r²SCAN DFPT Γ-point phonons, permittivity and Born charges with their ground state (5 atoms, 243 k-points, 1,125-point k-mesh for the density and further k-points of its own for the field's response): 39 s on 16 vCPUs (AMD EPYC).", "pydefect, finite-size charge corrections, 7 runs: 2 to 3 s each on 4 vCPUs (AMD EPYC), summing to 15 s.", "Its runs, timed or not, include those on the perfect crystal, and any on an element, but not those behind its hull of competing phases."]}}